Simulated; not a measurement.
{"series": "recombinative desorption, as the face changes (reaction: H* + H* → H₂(g); crystal: Si; cover of the other sites: none; site's atoms: Ge and Ge)", "what_changes": "the face", "about": "These values are gathered from the members' own records, and the series may have further members that aren't given here. A pair of members is compared in the methods that have both. The methods disagree on it if two put it in opposite orders, each by more than any stated margin, and it's otherwise too close to tell if one is within that margin. Signs are counted likewise. A percentage is null where the mean size is within the margin. Agreement between methods doesn't show that they're right.", "quantities": [{"quantity": "the barrier from the lowest earlier minimum on the surface to the saddle, in eV", "methods_and_checks": ["Plane-wave PAW DFT on slabs in the DFT code, with no zero-point terms. A learned potential proposed the structures, r²SCAN+rVV10 converged them, and any other method is a single point on those. This sort of step missed our check against measurements. Against 6 measured barriers to the desorption of H₂ from Si, Ge and diamond, and of HCl and HBr from Ge, with zero-point terms added and the lowest of our mechanisms for each, r²SCAN+rVV10 was off by 0.33 eV on average (15% of their mean size), and too high in 4. On the same structures the error was 0.34 eV (15%) in HSE06-D3(BJ), 0.43 eV (19%) in rev-vdW-DF2, 0.49 eV (21%) in RPBE. Of 8 differences over 0.3 eV between those cases, r²SCAN+rVV10 had the right sign in 8, and was off by 0.63 eV (39%) on average. Most of the references rest on desorption peaks with an assumed prefactor, and are uncertain by about 15%. The largest misses, on diamond, are each for one mechanism. RPBE has no dispersion term, so can put a state that dispersion binds, as it does a large adsorbed molecule, far too high. The methods' agreement is therefore also counted without it."], "members": [{"member": "(001)-2×1 with rebonded SB steps, at two neighbouring rebonded atoms at a step's foot (Ge–H and Ge–H)", "note": "Its own record lists a doubt.", "r²SCAN+rVV10": 1.54, "HSE06-D3(BJ)": 1.6, "rev-vdW-DF2": 1.3, "RPBE": 1.36}, {"member": "(001)-2×1, at the two atoms of one dimer (Ge–H and Ge–H)", "note": "Its own record lists a doubt.", "r²SCAN+rVV10": 2.02, "HSE06-D3(BJ)": 2.03, "rev-vdW-DF2": 1.79, "RPBE": 1.83}, {"member": "(111)-2×2 with adatoms, at an adatom and the nearest rest atom (Ge–H and Ge–H)", "note": "Its own record lists a doubt. The program warned of one of its states in RPBE.", "r²SCAN+rVV10": 1.79, "HSE06-D3(BJ)": 1.78, "rev-vdW-DF2": 1.77, "RPBE": 1.81}], "agreement": {"margin": 0.03, "all methods but RPBE": {"on_each_member's_sign": {"agree": 3, "disagree": 0}, "on_each_pair's_order": {"agree": 2, "disagree": 0, "too_close_to_tell": 1}}, "all methods": {"on_each_member's_sign": {"agree": 3, "disagree": 0}, "on_each_pair's_order": {"agree": 2, "disagree": 0, "too_close_to_tell": 1}}, "HSE06-D3(BJ) against r²SCAN+rVV10": {"on_each_member's_sign": {"agree": 3, "disagree": 0}, "on_each_pair's_order": {"agree": 3, "disagree": 0}, "mean_difference": 0.02, "mean_absolute_difference_as_percent_of_the_mean_size": 1.5, "mean_absolute_difference_in_changes_between_members_as_percent_of_their_mean_size": 14.6}, "rev-vdW-DF2 against r²SCAN+rVV10": {"on_each_member's_sign": {"agree": 3, "disagree": 0}, "on_each_pair's_order": {"agree": 2, "disagree": 0, "too_close_to_tell": 1}, "mean_difference": -0.163, "mean_absolute_difference_as_percent_of_the_mean_size": 9.2, "mean_absolute_difference_in_changes_between_members_as_percent_of_their_mean_size": 45.8}, "RPBE against r²SCAN+rVV10": {"on_each_member's_sign": {"agree": 3, "disagree": 0}, "on_each_pair's_order": {"agree": 2, "disagree": 0, "too_close_to_tell": 1}, "mean_difference": -0.117, "mean_absolute_difference_as_percent_of_the_mean_size": 7.3, "mean_absolute_difference_in_changes_between_members_as_percent_of_their_mean_size": 43.7}}}, {"quantity": "the largest rise on the whole way from the reactants to the products, any desorption included, in eV", "methods_and_checks": ["Plane-wave PAW DFT on slabs in the DFT code, with no zero-point terms. A learned potential proposed the structures, r²SCAN+rVV10 converged them, and any other method is a single point on those. This sort of step missed our check against measurements. Against 6 measured barriers to the desorption of H₂ from Si, Ge and diamond, and of HCl and HBr from Ge, with zero-point terms added and the lowest of our mechanisms for each, r²SCAN+rVV10 was off by 0.33 eV on average (15% of their mean size), and too high in 4. On the same structures the error was 0.34 eV (15%) in HSE06-D3(BJ), 0.43 eV (19%) in rev-vdW-DF2, 0.49 eV (21%) in RPBE. Of 8 differences over 0.3 eV between those cases, r²SCAN+rVV10 had the right sign in 8, and was off by 0.63 eV (39%) on average. Most of the references rest on desorption peaks with an assumed prefactor, and are uncertain by about 15%. The largest misses, on diamond, are each for one mechanism. RPBE has no dispersion term, so can put a state that dispersion binds, as it does a large adsorbed molecule, far too high. The methods' agreement is therefore also counted without it."], "members": [{"member": "(001)-2×1 with rebonded SB steps, at two neighbouring rebonded atoms at a step's foot (Ge–H and Ge–H)", "note": "Its own record lists a doubt.", "r²SCAN+rVV10": 1.54, "HSE06-D3(BJ)": 1.6, "rev-vdW-DF2": 1.3, "RPBE": 1.36}, {"member": "(001)-2×1, at the two atoms of one dimer (Ge–H and Ge–H)", "note": "Its own record lists a doubt.", "r²SCAN+rVV10": 2.02, "HSE06-D3(BJ)": 2.03, "rev-vdW-DF2": 1.79, "RPBE": 1.83}, {"member": "(111)-2×2 with adatoms, at an adatom and the nearest rest atom (Ge–H and Ge–H)", "note": "Its own record lists a doubt. The program warned of one of its states in RPBE.", "r²SCAN+rVV10": 1.79, "HSE06-D3(BJ)": 1.78, "rev-vdW-DF2": 1.77, "RPBE": 1.81}], "agreement": {"margin": 0.03, "all methods but RPBE": {"on_each_member's_sign": {"agree": 3, "disagree": 0}, "on_each_pair's_order": {"agree": 2, "disagree": 0, "too_close_to_tell": 1}}, "all methods": {"on_each_member's_sign": {"agree": 3, "disagree": 0}, "on_each_pair's_order": {"agree": 2, "disagree": 0, "too_close_to_tell": 1}}, "HSE06-D3(BJ) against r²SCAN+rVV10": {"on_each_member's_sign": {"agree": 3, "disagree": 0}, "on_each_pair's_order": {"agree": 3, "disagree": 0}, "mean_difference": 0.02, "mean_absolute_difference_as_percent_of_the_mean_size": 1.5, "mean_absolute_difference_in_changes_between_members_as_percent_of_their_mean_size": 14.6}, "rev-vdW-DF2 against r²SCAN+rVV10": {"on_each_member's_sign": {"agree": 3, "disagree": 0}, "on_each_pair's_order": {"agree": 2, "disagree": 0, "too_close_to_tell": 1}, "mean_difference": -0.163, "mean_absolute_difference_as_percent_of_the_mean_size": 9.2, "mean_absolute_difference_in_changes_between_members_as_percent_of_their_mean_size": 45.8}, "RPBE against r²SCAN+rVV10": {"on_each_member's_sign": {"agree": 3, "disagree": 0}, "on_each_pair's_order": {"agree": 2, "disagree": 0, "too_close_to_tell": 1}, "mean_difference": -0.117, "mean_absolute_difference_as_percent_of_the_mean_size": 7.3, "mean_absolute_difference_in_changes_between_members_as_percent_of_their_mean_size": 43.7}}}, {"quantity": "the reaction energy, in eV", "methods_and_checks": ["Plane-wave PAW DFT on slabs in the DFT code, with no zero-point terms. A learned potential proposed the structures, r²SCAN+rVV10 converged them, and any other method is a single point on those. This sort of step missed our check against measurements. Against 6 measured barriers to the desorption of H₂ from Si, Ge and diamond, and of HCl and HBr from Ge, with zero-point terms added and the lowest of our mechanisms for each, r²SCAN+rVV10 was off by 0.33 eV on average (15% of their mean size), and too high in 4. On the same structures the error was 0.34 eV (15%) in HSE06-D3(BJ), 0.43 eV (19%) in rev-vdW-DF2, 0.49 eV (21%) in RPBE. Of 8 differences over 0.3 eV between those cases, r²SCAN+rVV10 had the right sign in 8, and was off by 0.63 eV (39%) on average. Most of the references rest on desorption peaks with an assumed prefactor, and are uncertain by about 15%. The largest misses, on diamond, are each for one mechanism. RPBE has no dispersion term, so can put a state that dispersion binds, as it does a large adsorbed molecule, far too high. The methods' agreement is therefore also counted without it."], "members": [{"member": "(001)-2×1 with rebonded SB steps, at two neighbouring rebonded atoms at a step's foot (Ge–H and Ge–H)", "note": "Its own record lists a doubt.", "r²SCAN+rVV10": 1.46, "HSE06-D3(BJ)": 1.44, "rev-vdW-DF2": 1.08, "RPBE": 0.93}, {"member": "(001)-2×1, at the two atoms of one dimer (Ge–H and Ge–H)", "note": "Its own record lists a doubt.", "r²SCAN+rVV10": 1.33, "HSE06-D3(BJ)": 1.3, "rev-vdW-DF2": 0.97, "RPBE": 0.81}, {"member": "(111)-2×2 with adatoms, at an adatom and the nearest rest atom (Ge–H and Ge–H)", "note": "Its own record lists a doubt.", "r²SCAN+rVV10": 0.83, "HSE06-D3(BJ)": 0.96, "rev-vdW-DF2": 0.51, "RPBE": 0.45}], "agreement": {"margin": 0.03, "all methods but RPBE": {"on_each_member's_sign": {"agree": 3, "disagree": 0}, "on_each_pair's_order": {"agree": 3, "disagree": 0}}, "all methods": {"on_each_member's_sign": {"agree": 3, "disagree": 0}, "on_each_pair's_order": {"agree": 3, "disagree": 0}}, "HSE06-D3(BJ) against r²SCAN+rVV10": {"on_each_member's_sign": {"agree": 3, "disagree": 0}, "on_each_pair's_order": {"agree": 3, "disagree": 0}, "mean_difference": 0.0267, "mean_absolute_difference_as_percent_of_the_mean_size": 5.0, "mean_absolute_difference_in_changes_between_members_as_percent_of_their_mean_size": 25.4}, "rev-vdW-DF2 against r²SCAN+rVV10": {"on_each_member's_sign": {"agree": 3, "disagree": 0}, "on_each_pair's_order": {"agree": 3, "disagree": 0}, "mean_difference": -0.353, "mean_absolute_difference_as_percent_of_the_mean_size": 29.3, "mean_absolute_difference_in_changes_between_members_as_percent_of_their_mean_size": 9.5}, "RPBE against r²SCAN+rVV10": {"on_each_member's_sign": {"agree": 3, "disagree": 0}, "on_each_pair's_order": {"agree": 3, "disagree": 0}, "mean_difference": -0.477, "mean_absolute_difference_as_percent_of_the_mean_size": 39.5, "mean_absolute_difference_in_changes_between_members_as_percent_of_their_mean_size": 23.8}}}]}